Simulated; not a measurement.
{"title": "Diffusion of Ga through hexagonal MoC, by C vacancies", "series": ["Ga in conducting carbides, on a non-metal's site", "Guests in hexagonal MoC, on the C site"], "method": "Plane-wave PAW DFT in our DFT code, in a neutral periodic cell of the ideal crystal, of fixed size, at 0 K, with no zero-point energy or spin–orbit coupling. The learned potential PET-OMat-S 1.0 proposed starting structures, and gives none of the values. r²SCAN relaxed them with quicker settings: a 2×2×2 k-mesh, a smearing of 0.2 eV, coarser grids, larger cores for a host's late metals, and plane waves that fade out around 390 eV. r²SCAN's energies are single points at those structures, on a 6×6×6 mesh (interpolated from a coarser one) with that cutoff at 450 eV and a search for lower electronic and magnetic states, and are extrapolated from a smearing of 0.1 eV to none. PBEsol, RPBE and optB86b-vdW gave single points on the coarse mesh, with spin only where r²SCAN has moments and with those structures stretched to each one's own lattice, and take r²SCAN's correction for the mesh.", "search": "The potential found 13 forms and tried 97 paths between them. r²SCAN then made 14 relaxations, screened the saddles that could matter by single points, and made 7 climbing-image elastic bands, from bent starts. No saddle's vibrations were calculated. The search allows one vacancy, within 5.1 Å of the guest, and at most one host atom on a wrong site, so it leaves out clusters of vacancies. This is diffusion through the perfect lattice, while in a real film grain boundaries are often much faster.", "definitions": "The migration barrier is the highest saddle of the lowest path found on which the guest can travel without end, over the defect's lowest form. The pair has to travel as a whole, so the vacancy must also get round the guest, or leave it and come back. A binding energy is positive where the two attract. The activation energies are the highest saddle over the lone guest on its site, with and without the cost of making the vacancy, and hold at low temperature while few guests are paired. But where a vacancy costs less than the binding energy, most guests on these sites are paired in equilibrium, so the one with equilibrium vacancies counts from the pair, and equals the migration barrier. Clusters aren't allowed for. A guest that prefers another sort of site has to pay that difference too. A removed host atom goes to a reservoir at either of two limits. Each is where the host meets that pure element (body-centred cubic Mo; diamond) or, if that comes first, where the other element's vacancies cost nothing. Each method has its own limits, which are named as in r²SCAN. These are outer bounds, which ignore antisites, the host's other compounds and any that the guest would form. A relaxation volume is by how much the defect would swell the crystal at a fixed shape (which the bulk modulus also assumes), and directions are on the conventional cell's three axes.", "known_errors": "Against measurements, the main method's activation energies with equilibrium vacancies, taken at a pure element's chemical potential or midway between the two and not at these records' narrower limits, were 51% off on average (2.25 eV, and at worst 101% too high, for Mo in MoSi₂) for 10 cases in TiC, ZrC, NbC, NiAl, MoSi₂, TiSi₂, CoSi₂ and TiN, and 9 were too high. That misses our mark for the values. The other functionals erred alike. The cell's size and the search's limits explain a part. The rest, which wasn't tested, is probably that real samples are off stoichiometry, and diffuse by clusters of defects or along boundaries. So diffusion in a real film may be many decades faster. The barrier wasn't checked apart from the other terms. In tests, a final mesh 1.6 times as dense moved 9 barriers by 0.01 eV on average (0.4% of their size, and 0.03 eV at most), and 21 vacancies' formation energies by 0.03 eV on average (1.4% of their size, and 0.13 eV at most). Cells of twice the size moved 14 barriers by 0.09 eV on average (3.0% of their size, and 0.39 eV at most), and 12 vacancies' formation energies by 0.07 eV on average (2.3% of their size, and 0.29 eV at most). VASP in our DFT code's place moved 7 barriers by 0.01 eV on average (0.3% of their size, and 0.02 eV at most), and 4 vacancies' formation energies by 0.01 eV on average (0.3% of their size, and 0.02 eV at most). The search can miss a lower path or form. Of 53 routes that a test searched again, twice as hard and with other potentials, 4 ended with a saddle or a resting form over 0.1 eV lower, and 2 with one that much higher, by up to 23% of the barrier. Binding energies are less sure in proportion. The denser mesh moved 7 of them by 0.03 eV on average (9% of their size, and 0.06 eV at most), and the larger cells moved 10 by 0.04 eV (10%, and 0.14 eV at most).", "host": {"name": "hexagonal MoC", "structure": "WC type", "space_group": "P-6m2 (187)", "r²SCAN lattice constants, Å": [2.912, 2.912, 2.817], "r²SCAN bulk modulus, GPa": 365, "supercell": "128 sites, at least 11.27 Å from their images", "formation energy, eV per atom": {"r²SCAN": -0.21, "PBEsol": -0.23, "RPBE": -0.18, "optB86b-vdW": -0.23}, "r²SCAN mean Bader charges, e": {"Mo": 1.34, "C": -1.34}, "r²SCAN chemical potentials, in eV from the pure elements'": {"Mo-rich": {"Mo": 0.0, "C": -0.43}, "C-rich": {"Mo": -0.43, "C": 0.0}}}, "values": {"migration barrier, eV": {"r²SCAN": 2.42, "PBEsol": 2.23, "RPBE": 2.12, "optB86b-vdW": 2.25}, "vacancy's formation energy, eV": {"against pure C": {"r²SCAN": 2.1, "PBEsol": 2.12, "RPBE": 1.87, "optB86b-vdW": 2.12}, "Mo-rich": {"r²SCAN": 1.68, "PBEsol": 1.67, "RPBE": 1.5, "optB86b-vdW": 1.67}, "C-rich": {"r²SCAN": 2.1, "PBEsol": 2.12, "RPBE": 1.87, "optB86b-vdW": 2.12}}, "activation energy with equilibrium vacancies, eV": {"Mo-rich": {"r²SCAN": 3.76, "PBEsol": 3.58, "RPBE": 3.31, "optB86b-vdW": 3.6}, "C-rich": {"r²SCAN": 4.19, "PBEsol": 4.03, "RPBE": 3.67, "optB86b-vdW": 4.05}}, "binding energy of the lowest pair, eV": {"r²SCAN": 0.33, "PBEsol": 0.32, "RPBE": 0.32, "optB86b-vdW": 0.32}, "activation energy at a fixed concentration of vacancies, eV": {"r²SCAN": 2.09, "PBEsol": 1.91, "RPBE": 1.8, "optB86b-vdW": 1.93}, "r²SCAN binding energy of a pair 5.04 Å apart, partly with the quicker settings, eV": 0.11, "the path's highest hop that moves the guest": {"in which": "the guest moves 2.76 Å", "its top over the lowest pair, eV": {"r²SCAN": 1.63, "PBEsol": 1.65, "RPBE": 1.54, "optB86b-vdW": 1.64}}, "directions": "That barrier is for travel within the (0 0 1) plane or any equivalent. A vacancy that goes further than 5.1 Å from the guest wasn't tried, and might open more directions at that barrier.", "migration barrier in all three dimensions (an upper bound), eV": {"r²SCAN": 4.95, "PBEsol": 5.2, "RPBE": 4.69, "optB86b-vdW": 5.0}, "agreement": "r²SCAN, PBEsol, RPBE and optB86b-vdW put the migration barrier from 2.12 to 2.42 eV, a spread of 12% of r²SCAN's value."}, "rates": {"about": "Each is log₁₀ of a rate in s⁻¹, as ν exp(−E/kT) with that functional's energy. ν is 19 THz, the frequency in a sine-shaped well of the limiting hop's r²SCAN height, length and mass. That leaves out the entropy and the number of equivalent hops, which can add two or more decades, and an error of 0.1 eV is 0.75 decades at 400 °C.", "one pair's passages over the highest saddle": {"100 °C": {"r²SCAN": -19.4, "PBEsol": -16.9, "RPBE": -15.3, "optB86b-vdW": -17.2}, "400 °C": {"r²SCAN": -4.8, "PBEsol": -3.4, "RPBE": -2.6, "optB86b-vdW": -3.6}, "800 °C": {"r²SCAN": 1.9, "PBEsol": 2.8, "RPBE": 3.3, "optB86b-vdW": 2.7}}}, "the lowest form, in r²SCAN": {"form": "The guest is on a site of C, 0.08 Å from its centre. Empty site: C (2.8 Å from the guest).", "guest's nearest atoms' distances, Å": {"Mo": [2.33, 2.33, 2.35, 2.35, 2.36, 2.36], "C": [2.82, 2.82, 2.84, 2.91, 2.93, 2.99, 3.0]}, "guest's Bader charge, e": -0.21, "guest's Bader volume, Å³": 11.7, "guest's moment, μB": 0.0, "relaxation volume, Å³": 10.6, "atoms around the guest (x y z from it, Å)": "Mo -0.01 -1.74 1.54; Mo -0.01 -1.74 -1.54; Mo 1.55 0.97 1.49; Mo 1.55 0.97 -1.49; Mo -1.56 0.98 -1.48; Mo -1.56 0.98 1.48; C -0.01 0.07 2.82; C -0.01 0.07 -2.82; C -1.41 -2.46 0.00; C 2.91 0.08 0.00; C -2.93 0.10 0.00; C 1.47 2.60 0.00; C -1.49 2.61 0.00"}, "the highest saddle, in r²SCAN": {"on a hop in which": "an atom of C moves 1.67 Å", "that atom's nearest atoms' distances, Å": {"C": [1.89], "Mo": [2.06, 2.06, 2.13, 2.13]}, "guest's nearest atoms' distances, Å": {"Mo": [2.32, 2.32, 2.37, 2.37, 2.38, 2.38], "C": [2.84, 2.84, 2.91, 2.94]}, "guest's Bader charge, e": -0.25, "guest's Bader volume, Å³": 12.1, "guest's moment, μB": 0.0, "relaxation volume, Å³": 12.9, "atoms around the guest (x y z from it, Å)": "Mo -0.01 -1.73 -1.54; Mo -0.01 -1.73 1.54; Mo 1.53 1.02 -1.48; Mo 1.53 1.02 1.48; Mo -1.57 1.02 -1.48; Mo -1.57 1.02 1.48; C -0.02 0.14 -2.84; C -0.02 0.14 2.84; C 2.90 0.13 0.00; C -2.94 0.14 0.00; C 1.46 2.65 0.00; C -1.50 2.65 0.00; C -0.32 -3.07 0.00"}, "path": {"about": "Energies here are r²SCAN's with the quicker settings, over form A, which is the lowest with the final ones. These hops can be repeated without end, and each round advances the guest by 2.52 Å along [1 -1 0] on average.", "forms": {"A": {"energy, eV": 0.0, "form": "The guest is on a site of C, 0.08 Å from its centre. Empty site: C (2.8 Å from the guest)."}, "B": {"energy, eV": 2.05, "form": "The guest is on a site of C, 0.22 Å from its centre. Empty or shared sites: C (2.7 Å from the guest), C (2.7 Å from the guest). An atom of C (3.2 Å from the guest) lies off the sites, 1.52 Å from an atom of C."}}, "hops": [{"from": "A", "to": "B", "in which": "an atom of C moves 1.67 Å", "top, eV": 2.38}, {"from": "B", "to": "A", "in which": "an atom of C moves 1.67 Å", "top, eV": 2.38}, {"from": "A", "to": "A", "in which": "an atom of C moves 2.91 Å", "top, eV": 2.17}, {"from": "A", "to": "A", "in which": "the guest moves 2.76 Å", "top, eV": 1.52}]}, "run_times": ["r²SCAN relaxation of the perfect supercell, in our DFT code (128 atoms): 54 s on 16 vCPUs (AMD EPYC).", "r²SCAN single points at the full cutoff, on the fine mesh with a search for lower electronic states, and on the coarse mesh, in our DFT code, 2 runs (127 to 128 atoms): 450 to 509 s each on 16 vCPUs (AMD EPYC).", "single points in PBEsol, RPBE, optB86b-vdW, in our DFT code, 2 runs (127 to 128 atoms): 96 to 125 s each on 8 vCPUs (AMD EPYC).", "relaxations of a reference crystal or molecule in each functional, in our DFT code, 8 runs (1 to 8 atoms): 5 to 183 s each on 8 vCPUs (AMD EPYC).", "a search for forms and paths with the learned potential PET-OMat-S 1.0, which only proposes structures (127 atoms): 1,061 s on 8 vCPUs (AMD EPYC).", "a stretch of the search for the lowest path, which is many r²SCAN relaxations and elastic bands, in our DFT code (127 atoms): 143 s on one H100.", "r²SCAN single points at the full cutoff, on the fine mesh with a search for lower electronic states, and on the coarse mesh, in our DFT code, 6 runs (127 to 128 atoms): 28 to 45 s each on one H100.", "single points in PBEsol, RPBE, optB86b-vdW, in our DFT code, 2 runs (127 to 128 atoms): 10 to 54 s each on one H100.", "a search for single sites' forms with the learned potential PET-OMat-S 1.0, which only proposes structures, 2 runs (127 to 128 atoms): 51 to 516 s each on 4 vCPUs (AMD EPYC, Intel Xeon).", "r²SCAN relaxations of one site, in our DFT code, 2 runs (127 to 128 atoms): 56 to 69 s each on 8 vCPUs (AMD EPYC, AMD EPYC 9755)."]}